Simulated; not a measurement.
{"formula": "CsSnI3", "space_group": "Pnma", "property": "relaxed structure and ground state", "method": {"name": "revPBE+D3", "program": "dft", "in_general": "The crystal is relaxed with density functional theory in a plane-wave PAW code, using revPBE+D3, with spin. That is revPBE, a GGA functional, with the D3(BJ) correction for dispersion forces. DFT starts from a learned potential's guess (PET-MAD or PET-OMat) where that lies near the starting structure, and from the starting structure too where the guess goes far. A few collinear magnetic orders are tried wherever a moment survives, and the relaxation keeps the starting symmetry unless such an order lowers it. All this is at 0 K, for perfectly ordered crystals, without zero-point energy, spin–orbit coupling or a Hubbard U.", "caveats": ["Spin–orbit coupling, which is left out, may narrow this gap. In our tests on 207 iodides, pooled over methods from PBE and r²SCAN to hybrids and G₀W₀, it took 0.2 eV off the gap in the median, and up to 0.5.", "Two forms have this group. This is the yellow one, and the black perovskite is calculated apart."]}, "structure": {"cell": {"a": 10.481, "b": 4.683, "c": 17.836}, "sites": [["Cs", "4c", 0.0811, 0.25, 0.1703], ["Sn", "4c", 0.3456, 0.25, 0.9394], ["I", "4c", 0.2077, 0.25, 0.7901], ["I", "4c", 0.3344, 0.25, 0.499], ["I", "4c", 0.4644, 0.25, 0.1146]], "relaxed_in": "revPBE+D3", "starting_structure": "a measured one from the Crystallography Open Database", "before_relaxation": {"space_group": "Pnma", "cell": {"a": 10.349, "b": 4.763, "c": 17.684}, "sites": [["Cs", "4c", 0.0862, 0.25, 0.1696], ["Sn", "4c", 0.343, 0.25, 0.937], ["I", "4c", 0.204, 0.25, 0.7913], ["I", "4c", 0.3334, 0.25, 0.4993], ["I", "4c", 0.4694, 0.25, 0.1182]]}}, "values": {"volume_Å3_per_atom": 43.77, "density_g_per_cm3": 4.8, "formation_energy_eV_per_atom": -0.963, "band_gap_eV": 2.12, "least_direct_gap_eV": 2.2, "magnetic_order": "none"}, "measured": ["Measured at 300 K: a = 10.349 Å, b = 4.763 Å and c = 17.684 Å (Chung et al., Journal of the American Chemical Society, 2012; COD 4117956). The relaxed volume is 0.4% larger. In the measured cell, the relaxed fractional coordinates put every atom within 0.09 Å of its measured place."], "notes_on_the_results": {"notes": ["Relaxed CsSnI₃: space group Pnma, 20 atoms in the primitive cell, 43.77 Å³ per atom, 4.80 g/cm³", "Neighbours: Cs has 9 I at 3.87 to 4.14 Å. Sn has 6 I at 3.03 to 3.36 Å [SnI₆ octahedron, uneven bonds, angles 85 to 94°]. I1 has 1 Sn at 3.03 Å and 4 Cs (2 at 3.87 and 2 at 3.89 Å). I2 has 2 Sn at 3.19 Å (94° apart) and 3 Cs (2 at 3.95 and 1 at 3.98 Å). I3 has 3 Sn (2 at 3.22 and 1 at 3.36 Å) and 2 Cs at 4.03 and 4.14 Å.", "Formation energy: −0.963 eV per atom, from bcc Cs (space group Im-3m), white Sn (space group I4_1/amd; revPBE+D3 puts this form 96 meV per atom lower than grey Sn) and solid I₂ (space group Cmce).", "Magnetism: no moments survive from a start with parallel spins.", "Band gap (revPBE+D3): 2.12 eV, indirect, from a point near k = (0, 0.18, 0) to a point near k = (0.46, 0, 0). The least direct gap is 2.20 eV, at a point near k = (0.4, 0, 0). Spin–orbit coupling, which is left out, may narrow this gap. In our tests on 207 iodides, pooled over methods from PBE and r²SCAN to hybrids and G₀W₀, it took 0.2 eV off the gap in the median, and up to 0.5. Here k is in the reciprocal axes of the conventional cell."]}, "run_times": {"this_calculation": ["revPBE+D3 single point (20 atoms, 12 k-points, spin-polarised): 73 s on 4 vCPUs (Intel Xeon).", "revPBE+D3 relaxation (20 atoms, 12 k-points, 7 steps): 95 s on 4 vCPUs (Intel Xeon).", "revPBE+D3 relaxation (20 atoms, 48 k-points, 2 steps): 9 s on 16 vCPUs (AMD EPYC).", "revPBE+D3 single point with band energies (20 atoms, 12 k-points, bands at 37 k-points): 12 s on 16 vCPUs (AMD EPYC).", "revPBE+D3 single point with band energies, 2 runs (20 atoms, 12 k-points): 14 s (bands at 7 k-points) and 52 s (bands at 19 k-points) on 4 vCPUs.", "s-dftd3, D3 dispersion energies at several volumes (20 atoms): 2 s on 4 vCPUs (Intel Xeon).", "Together these used 21 vCPU-minutes."]}}